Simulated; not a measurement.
{"formula": "InGa2F9", "space_group": "P321", "property": "spin–orbit splittings at the band edges", "method": {"name": "r²SCAN with spin–orbit coupling", "program": "dft", "known_error": "In our tests on 11 semiconductors with no atom heavier than tellurium, r²SCAN's split-off energies were typically 5% under the measured ones (in Carrier and Wei, arXiv:cond-mat/0403409), while its gaps are usually too narrow, and its spin splittings have had only one test against measurement (Sakano et al., arXiv:1205.3005)."}, "notes": ["The bands, and so the gap, were made self-consistent with spin–orbit coupling, with no atom moved.", "Coordinates of k are in the reciprocal axes of the conventional cell.", "The remaining notes are on the crystal's structure and ground state.", "The gap of a halide in r²SCAN is typically 25 to 35% too narrow, by our tests."], "structure": {"cell": {"a": 5.001, "c": 7.007}, "sites": [["In", "1a", 0, 0, 0], ["Ga", "2d", "1/3", "2/3", 0.3469], ["F", "3f", 0.6174, 0, 0.5], ["F", "6g", 0.0504, 0.3457, 0.1871]], "relaxed_in": "r²SCAN", "starting_structure": "a calculated one, made by putting other elements into a structure from the Materials Project or the Crystallography Open Database and relaxing it with the learned potential PET-OMat"}, "values": {"r²SCAN_gap_without_the_coupling_eV": 5.4, "r²SCAN_gap_with_the_coupling_eV": 5.4, "valence_top_at": "near k = (0, 0, 0.46)", "conduction_bottom_at": "Γ", "valence_spin_splitting_meV": 6, "valence_spin_splitting_coefficient_α_eV_Å": 0.08, "conduction_spin_splitting_meV": 0, "conduction_spin_splitting_coefficient_α_eV_Å": "under 0.05"}, "ground_state": {"method": "r²SCAN", "program": "dft", "energy_above_hull_meV_per_atom": 25, "magnetic_order": "none"}, "notes_on_the_results": {"notes": ["Without the coupling, neither edge is a threefold level that lies clear of the other bands, so no split-off energy is given.", "Spins at the valence edge: the band's two branches lie 5.6 meV apart. The edge lies 0.037 Å⁻¹ from A, where time reversal makes them meet, and 1.1 meV higher than the band there. Near A they part by 2αk, with a linear coefficient α of 0.08 eV Å along [0 0 1] and next to nothing across it. The spins keep mostly to one axis, along [0 0 1]. Their component along it makes up 100% of their squared length, with each direction of k weighted by its splitting squared. Rashba's pattern makes up 0% of the spins' squared length, with the same weights.", "Spins at the conduction edge: the band's two branches lie within 1 meV of each other. Near Γ they have no splitting that is linear in k, or one with a coefficient under 0.05 eV Å."]}, "run_times": {"this_property": ["r²SCAN+SOC single point with band energies (12 atoms, 72 k-points, with a search for the band edges over many further k-points): 19 s on 16 vCPUs (AMD EPYC)."]}}